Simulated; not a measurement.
{"material": "CdS₀.₆₂₅Te₀.₃₇₅/Al₀.₃₇₅Ga₀.₆₂₅Sb on GaSb(110)", "family": "junctions between semiconductors of different families", "design": {"substrate": "GaSb", "face": "110", "first": "CdS0.625Te0.375", "second": "Al0.375Ga0.625Sb"}, "junction": "CdS₀.₆₂₅Te₀.₃₇₅/Al₀.₃₇₅Ga₀.₆₂₅Sb on GaSb(110)", "substrate": "GaSb", "face": "110", "method": "VASP. Each layer is strained to the substrate's lattice and relaxed in r²SCAN+rVV10. Its band edges are HSE06's, plus the shift that spin–orbit coupling gives the valence edge in r²SCAN. A superlattice of the two, relaxed in r²SCAN, lines them up. An alloy's conduction edge is the centre of its lowest unfolded valley. Its valence edge comes from the centre of its cell's three top levels, split again by the standard three-band formula, with its parents' calculated splitting under this strain and the cell's own strength of spin–orbit coupling.", "check_against_measurements": {"summary": "Against 14 measured junctions between families, the barrier for holes missed by 0.38 eV on average and by up to 0.75. Ten have germanium or its tin alloy as one side, six of them from one laboratory, and all ten steps came out too large in size. Only two join a III–V to a II–VI, and both came out about 0.2 eV too small. The other two, with silicon and copper chloride, came out 0.6 eV too small, and silicon-rich layers were left out of these rules after that was seen. Ten were measured on (001), where the offset depends on the interface's make-up, and all were calculated on (110). Barriers for electrons missed by 0.34 on average, their changes were no better than predicting none, and the gaps weren't scored.", "properties": {"barrier for holes": {"bar": "missed, with values 0.38 eV off on average against a bar of 0.34, though its error in a change is 0.17 where predicting no change has 0.49", "least_change_taken_as_resolved": "0.65 eV"}}, "failed": {"barrier for electrons": "an error in a change of 0.34 eV, against a bar of 0.17 and 0.33 for predicting no change"}}, "limits": "The atoms are at rest and the interfaces abrupt. Each layer is taken as coherent and uniform, whether or not it could be grown so. This method's gaps are mostly too small, by up to about 0.3 eV in cubic III–V compounds, 0.5 in cubic II–VI ones and 0.9 in ZnO, so it can close a narrow gap that is really open. Real interfaces between families mix and dope each other, which is left out. Against the centre of the top levels in cells of 256 atoms, in r²SCAN without spin–orbit coupling, an alloy's valence edge was mostly within 0.04 eV, but up to 0.12 too low in alloys of very unlike anions, whose highest, partly localised level lay up to 0.18 above it. The small cell also mixes the valleys, so the conduction edge can lie 0.3 eV above the cell's lowest level, and is then uncertain by about 0.1.", "definition": "A barrier is the step in energy that a carrier meets in passing from the first layer into the second, as the mean of the superlattice's two interfaces. For electrons it is the second layer's conduction edge less the first's, and for holes the first layer's valence edge less the second's.", "barriers_eV": {"HSE06": {"electrons": 0.89, "holes": -1.082}, "HSE06 with spin–orbit coupling": {"electrons": 0.89, "holes": -1.128}}, "alignment_as_calculated": "of type II, with electrons in the first layer and holes in the second, whose edges lie 0.16 eV apart (within the method's error of touching)", "first_layer": {"material": "CdS0.625Te0.375", "cell": "one special quasirandom structure of 32 atoms", "unstrained_a_by_Vegards_law_A": 6.112, "mean_strain_in_plane_percent": -0.05, "strain_along_growth_axis_percent": -0.08, "mean_tensile_stress_in_plane_GPa": 0.1, "mean_bond_lengths_A": {"Cd–S": 2.565, "Cd–Te": 2.796}, "band_gap_eV": {"HSE06": 1.45, "HSE06 with spin–orbit coupling": 1.285}, "HSE06_valleys_above_conduction_edge_eV": {"Γ": [0.0], "L": [1.62, 1.62, 1.64, 1.64], "X": [2.15, 2.15, 2.08], "Δ": [2.26, 2.26, 2.21]}, "splitting_of_top_two_valence_bands_from_its_parents_under_this_strain_eV": 0.003, "small_cells_own_highest_level_above_the_valence_edge_eV": 0.145, "structure_before_relaxing": {"cell_A": [[8.639, 0.0, 0.0], [0.0, 12.218, 0.0], [0.0, 0.0, 8.646]], "symbols": ["Cd", "S", "Cd", "S", "Cd", "S", "Cd", "S", "Cd", "S", "Cd", "S", "Cd", "S", "Cd", "Te", "Cd", "S", "Cd", "S", "Cd", "S", "Cd", "Te", "Cd", "Te", "Cd", "Te", "Cd", "Te", "Cd", "Te"], "positions_A": [[0.0, 0.0, 1.081], [0.0, 1.527, 3.242], [2.16, 3.054, 3.242], [2.16, 4.582, 1.081], [0.0, 0.0, 5.404], [0.0, 1.527, 7.565], [2.16, 3.054, 7.565], [2.16, 4.582, 5.404], [0.0, 6.109, 1.081], [0.0, 7.636, 3.242], [2.16, 9.164, 3.242], [2.16, 10.691, 1.081], [0.0, 6.109, 5.404], [0.0, 7.636, 7.565], [2.16, 9.164, 7.565], [2.16, 10.691, 5.404], [4.32, 0.0, 1.081], [4.32, 1.527, 3.242], [6.48, 3.054, 3.242], [6.48, 4.582, 1.081], [4.32, 0.0, 5.404], [4.32, 1.527, 7.565], [6.48, 3.054, 7.565], [6.48, 4.582, 5.404], [4.32, 6.109, 1.081], [4.32, 7.636, 3.242], [6.48, 9.164, 3.242], [6.48, 10.691, 1.081], [4.32, 6.109, 5.404], [4.32, 7.636, 7.565], [6.48, 9.164, 7.565], [6.48, 10.691, 5.404]]}, "structure_after_relaxing": {"cell_A": [[8.639, 0.0, 0.0], [0.0, 12.218, 0.0], [0.0, 0.0, 8.637]], "symbols": ["Cd", "S", "Cd", "S", "Cd", "S", "Cd", "S", "Cd", "S", "Cd", "S", "Cd", "S", "Cd", "Te", "Cd", "S", "Cd", "S", "Cd", "S", "Cd", "Te", "Cd", "Te", "Cd", "Te", "Cd", "Te", "Cd", "Te"], "positions_A": [[0.148, 0.179, 1.08], [0.052, 1.63, 3.179], [2.144, 3.096, 3.227], [2.1, 4.489, 1.08], [0.004, 0.372, 5.398], [0.052, 1.63, 7.618], [2.144, 3.096, 7.57], [2.067, 4.463, 5.398], [0.019, 6.016, 1.08], [0.074, 7.523, 3.185], [2.008, 9.211, 3.075], [2.114, 10.792, 1.08], [0.156, 6.188, 5.398], [0.074, 7.523, 7.611], [2.008, 9.211, 7.722], [2.118, 10.78, 5.398], [4.157, 0.115, 1.08], [4.261, 1.626, 3.178], [6.485, 2.921, 3.081], [6.558, 4.491, 1.08], [4.307, 0.303, 5.398], [4.262, 1.626, 7.618], [6.485, 2.921, 7.716], [6.541, 4.489, 5.398], [4.331, 5.727, 1.08], [4.269, 7.557, 3.181], [6.652, 9.018, 3.24], [6.509, 10.787, 1.08], [4.137, 5.903, 5.398], [4.269, 7.557, 7.616], [6.652, 9.018, 7.557], [6.515, 10.793, 5.398]]}}, "second_layer": {"material": "Al0.375Ga0.625Sb", "cell": "one special quasirandom structure of 32 atoms", "unstrained_a_by_Vegards_law_A": 6.13, "mean_strain_in_plane_percent": -0.34, "strain_along_growth_axis_percent": 0.25, "mean_tensile_stress_in_plane_GPa": -0.5, "mean_bond_lengths_A": {"Al–Sb": 2.659, "Ga–Sb": 2.645}, "band_gap_eV": {"HSE06": 1.258, "HSE06 with spin–orbit coupling": 1.047}, "HSE06_valleys_above_conduction_edge_eV": {"L": [0.06, 0.06, 0.0, 0.0], "Γ": [0.01], "Δ": [0.21, 0.21, 0.19], "X": [0.31, 0.31, 0.28]}, "splitting_of_top_two_valence_bands_from_its_parents_under_this_strain_eV": 0.029, "small_cells_own_highest_level_above_the_valence_edge_eV": -0.002, "structure_before_relaxing": {"cell_A": [[8.639, 0.0, 0.0], [0.0, 12.218, 0.0], [0.0, 0.0, 8.687]], "symbols": ["Al", "Sb", "Al", "Sb", "Ga", "Sb", "Al", "Sb", "Al", "Sb", "Ga", "Sb", "Al", "Sb", "Ga", "Sb", "Ga", "Sb", "Ga", "Sb", "Ga", "Sb", "Ga", "Sb", "Al", "Sb", "Ga", "Sb", "Ga", "Sb", "Ga", "Sb"], "positions_A": [[0.0, 0.0, 1.086], [0.0, 1.527, 3.258], [2.16, 3.054, 3.258], [2.16, 4.582, 1.086], [0.0, 0.0, 5.429], [0.0, 1.527, 7.601], [2.16, 3.054, 7.601], [2.16, 4.582, 5.429], [0.0, 6.109, 1.086], [0.0, 7.636, 3.258], [2.16, 9.164, 3.258], [2.16, 10.691, 1.086], [0.0, 6.109, 5.429], [0.0, 7.636, 7.601], [2.16, 9.164, 7.601], [2.16, 10.691, 5.429], [4.32, 0.0, 1.086], [4.32, 1.527, 3.258], [6.48, 3.054, 3.258], [6.48, 4.582, 1.086], [4.32, 0.0, 5.429], [4.32, 1.527, 7.601], [6.48, 3.054, 7.601], [6.48, 4.582, 5.429], [4.32, 6.109, 1.086], [4.32, 7.636, 3.258], [6.48, 9.164, 3.258], [6.48, 10.691, 1.086], [4.32, 6.109, 5.429], [4.32, 7.636, 7.601], [6.48, 9.164, 7.601], [6.48, 10.691, 5.429]]}, "structure_after_relaxing": {"cell_A": [[8.639, 0.0, 0.0], [0.0, 12.218, 0.0], [0.0, 0.0, 8.691]], "symbols": ["Al", "Sb", "Al", "Sb", "Ga", "Sb", "Al", "Sb", "Al", "Sb", "Ga", "Sb", "Al", "Sb", "Ga", "Sb", "Ga", "Sb", "Ga", "Sb", "Ga", "Sb", "Ga", "Sb", "Al", "Sb", "Ga", "Sb", "Ga", "Sb", "Ga", "Sb"], "positions_A": [[-0.007, -0.005, 1.086], [-0.009, 1.519, 3.27], [2.164, 3.051, 3.264], [2.16, 4.579, 1.086], [-0.006, -0.006, 5.433], [-0.009, 1.52, 7.594], [2.164, 3.051, 7.599], [2.171, 4.591, 5.432], [-0.004, 6.12, 1.085], [-0.002, 7.655, 3.258], [2.165, 9.175, 3.263], [2.17, 10.684, 1.086], [-0.002, 6.123, 5.43], [-0.002, 7.655, 7.603], [2.165, 9.175, 7.598], [2.161, 10.695, 5.431], [4.326, -0.008, 1.089], [4.328, 1.508, 3.262], [6.474, 3.047, 3.263], [6.479, 4.564, 1.086], [4.326, -0.007, 5.434], [4.328, 1.508, 7.606], [6.474, 3.047, 7.598], [6.47, 4.575, 5.431], [4.323, 6.117, 1.086], [4.322, 7.643, 3.27], [6.474, 9.174, 3.263], [6.469, 10.676, 1.086], [4.325, 6.12, 5.433], [4.322, 7.644, 7.594], [6.474, 9.174, 7.598], [6.479, 10.688, 5.431]]}}, "superlattice_before_relaxing": {"cell_A": [[8.639, 0.0, 0.0], [0.0, 12.218, 0.0], [0.0, 0.0, 34.655]], "symbols": ["Cd", "S", "Cd", "S", "Cd", "S", "Cd", "S", "Cd", "S", "Cd", "S", "Cd", "S", "Cd", "Te", "Cd", "S", "Cd", "S", "Cd", "S", "Cd", "Te", "Cd", "Te", "Cd", "Te", "Cd", "Te", "Cd", "Te", "Cd", "S", "Cd", "S", "Cd", "S", "Cd", "S", "Cd", "S", "Cd", "S", "Cd", "S", "Cd", "Te", "Cd", "S", "Cd", "S", "Cd", "S", "Cd", "Te", "Cd", "Te", "Cd", "Te", "Cd", "Te", "Cd", "Te", "Al", "Sb", "Al", "Sb", "Ga", "Sb", "Al", "Sb", "Al", "Sb", "Ga", "Sb", "Al", "Sb", "Ga", "Sb", "Ga", "Sb", "Ga", "Sb", "Ga", "Sb", "Ga", "Sb", "Al", "Sb", "Ga", "Sb", "Ga", "Sb", "Ga", "Sb", "Al", "Sb", "Al", "Sb", "Ga", "Sb", "Al", "Sb", "Al", "Sb", "Ga", "Sb", "Al", "Sb", "Ga", "Sb", "Ga", "Sb", "Ga", "Sb", "Ga", "Sb", "Ga", "Sb", "Al", "Sb", "Ga", "Sb", "Ga", "Sb", "Ga", "Sb"], "positions_A": [[0.148, 0.179, 1.08], [0.052, 1.63, 3.179], [2.144, 3.096, 3.227], [2.1, 4.489, 1.08], [0.004, 0.372, 5.398], [0.052, 1.63, 7.618], [2.144, 3.096, 7.57], [2.067, 4.463, 5.398], [0.019, 6.016, 1.08], [0.074, 7.523, 3.185], [2.008, 9.211, 3.075], [2.114, 10.792, 1.08], [0.156, 6.188, 5.398], [0.074, 7.523, 7.611], [2.008, 9.211, 7.722], [2.118, 10.78, 5.398], [4.157, 0.115, 1.08], [4.261, 1.626, 3.178], [6.485, 2.921, 3.081], [6.558, 4.491, 1.08], [4.307, 0.303, 5.398], [4.262, 1.626, 7.618], [6.485, 2.921, 7.716], [6.541, 4.489, 5.398], [4.331, 5.727, 1.08], [4.269, 7.557, 3.181], [6.652, 9.018, 3.24], [6.509, 10.787, 1.08], [4.137, 5.903, 5.398], [4.269, 7.557, 7.616], [6.652, 9.018, 7.557], [6.515, 10.793, 5.398], [0.148, 0.179, 9.717], [0.052, 1.63, 11.816], [2.144, 3.096, 11.864], [2.1, 4.489, 9.717], [0.004, 0.372, 14.035], [0.052, 1.63, 16.255], [2.144, 3.096, 16.207], [2.067, 4.463, 14.035], [0.019, 6.016, 9.717], [0.074, 7.523, 11.823], [2.008, 9.211, 11.712], [2.114, 10.792, 9.717], [0.156, 6.188, 14.035], [0.074, 7.523, 16.248], [2.008, 9.211, 16.359], [2.118, 10.78, 14.035], [4.157, 0.115, 9.717], [4.261, 1.626, 11.815], [6.485, 2.921, 11.718], [6.558, 4.491, 9.717], [4.307, 0.303, 14.035], [4.262, 1.626, 16.255], [6.485, 2.921, 16.353], [6.541, 4.489, 14.035], [4.331, 5.727, 9.717], [4.269, 7.557, 11.818], [6.652, 9.018, 11.877], [6.509, 10.787, 9.717], [4.137, 5.903, 14.035], [4.269, 7.557, 16.253], [6.652, 9.018, 16.194], [6.515, 10.793, 14.036], [8.633, 12.213, 18.361], [8.63, 1.519, 20.545], [2.164, 3.051, 20.539], [2.16, 4.579, 18.361], [8.634, 12.212, 22.707], [8.63, 1.52, 24.868], [2.164, 3.051, 24.873], [2.171, 4.591, 22.706], [8.636, 6.12, 18.36], [8.637, 7.655, 20.532], [2.165, 9.175, 20.537], [2.17, 10.684, 18.36], [8.637, 6.123, 22.705], [8.637, 7.655, 24.877], [2.165, 9.175, 24.873], [2.161, 10.695, 22.705], [4.326, 12.21, 18.363], [4.328, 1.508, 20.536], [6.474, 3.047, 20.538], [6.479, 4.564, 18.36], [4.326, 12.211, 22.708], [4.328, 1.508, 24.88], [6.474, 3.047, 24.872], [6.47, 4.575, 22.705], [4.323, 6.117, 18.361], [4.322, 7.643, 20.544], [6.474, 9.174, 20.537], [6.469, 10.676, 18.36], [4.325, 6.12, 22.707], [4.322, 7.644, 24.868], [6.474, 9.174, 24.873], [6.479, 10.688, 22.705], [8.633, 12.213, 27.051], [8.63, 1.519, 29.235], [2.164, 3.051, 29.229], [2.16, 4.579, 27.051], [8.634, 12.212, 31.398], [8.63, 1.52, 33.559], [2.164, 3.051, 33.564], [2.171, 4.591, 31.396], [8.636, 6.12, 27.05], [8.637, 7.655, 29.223], [2.165, 9.175, 29.228], [2.17, 10.684, 27.051], [8.637, 6.123, 31.395], [8.637, 7.655, 33.568], [2.165, 9.175, 33.563], [2.161, 10.695, 31.396], [4.326, 12.21, 27.054], [4.328, 1.508, 29.226], [6.474, 3.047, 29.228], [6.479, 4.564, 27.05], [4.326, 12.211, 31.399], [4.328, 1.508, 33.57], [6.474, 3.047, 33.563], [6.47, 4.575, 31.396], [4.323, 6.117, 27.051], [4.322, 7.643, 29.235], [6.474, 9.174, 29.228], [6.469, 10.676, 27.051], [4.325, 6.12, 31.397], [4.322, 7.644, 33.559], [6.474, 9.174, 33.563], [6.479, 10.688, 31.396]]}, "superlattice_after_relaxing": {"cell_A": [[8.639, 0.0, 0.0], [0.0, 12.218, 0.0], [0.0, 0.0, 34.655]], "symbols": ["Cd", "S", "Cd", "S", "Cd", "S", "Cd", "S", "Cd", "S", "Cd", "S", "Cd", "S", "Cd", "Te", "Cd", "S", "Cd", "S", "Cd", "S", "Cd", "Te", "Cd", "Te", "Cd", "Te", "Cd", "Te", "Cd", "Te", "Cd", "S", "Cd", "S", "Cd", "S", "Cd", "S", "Cd", "S", "Cd", "S", "Cd", "S", "Cd", "Te", "Cd", "S", "Cd", "S", "Cd", "S", "Cd", "Te", "Cd", "Te", "Cd", "Te", "Cd", "Te", "Cd", "Te", "Al", "Sb", "Al", "Sb", "Ga", "Sb", "Al", "Sb", "Al", "Sb", "Ga", "Sb", "Al", "Sb", "Ga", "Sb", "Ga", "Sb", "Ga", "Sb", "Ga", "Sb", "Ga", "Sb", "Al", "Sb", "Ga", "Sb", "Ga", "Sb", "Ga", "Sb", "Al", "Sb", "Al", "Sb", "Ga", "Sb", "Al", "Sb", "Al", "Sb", "Ga", "Sb", "Al", "Sb", "Ga", "Sb", "Ga", "Sb", "Ga", "Sb", "Ga", "Sb", "Ga", "Sb", "Al", "Sb", "Ga", "Sb", "Ga", "Sb", "Ga", "Sb"], "positions_A": [[0.147, -0.009, 1.045], [0.051, 1.444, 3.168], [2.15, 2.906, 3.164], [2.137, 4.393, 1.003], [0.003, 0.183, 5.392], [0.052, 1.416, 7.625], [2.145, 2.884, 7.554], [2.066, 4.24, 5.372], [-0.018, 5.937, 1.045], [0.086, 7.293, 3.254], [2.014, 8.964, 2.995], [2.142, 10.55, 0.98], [0.157, 5.963, 5.453], [0.07, 7.333, 7.625], [2.014, 9.018, 7.637], [2.113, 10.579, 5.308], [4.161, -0.027, 1.115], [4.263, 1.448, 3.234], [6.478, 2.731, 2.958], [6.515, 4.362, 0.953], [4.303, 0.099, 5.429], [4.266, 1.418, 7.636], [6.488, 2.721, 7.659], [6.547, 4.264, 5.324], [4.354, 5.797, 0.815], [4.262, 7.308, 3.162], [6.648, 8.747, 3.213], [6.488, 10.574, 1.089], [4.143, 5.669, 5.397], [4.274, 7.353, 7.597], [6.648, 8.834, 7.504], [6.515, 10.593, 5.334], [0.139, -0.043, 9.729], [0.056, 1.431, 11.82], [2.152, 2.901, 11.832], [2.109, 4.298, 9.693], [0.001, 0.168, 14.047], [0.023, 1.432, 16.335], [2.181, 2.948, 16.291], [2.07, 4.224, 14.033], [0.014, 5.809, 9.723], [0.078, 7.302, 11.842], [2.018, 8.987, 11.652], [2.114, 10.573, 9.663], [0.144, 5.933, 14.04], [0.029, 7.408, 16.229], [2.003, 9.108, 16.358], [2.109, 10.579, 13.958], [4.163, -0.108, 9.725], [4.264, 1.419, 11.812], [6.484, 2.711, 11.667], [6.554, 4.289, 9.674], [4.31, 0.074, 14.021], [4.289, 1.393, 16.275], [6.446, 2.832, 16.462], [6.547, 4.227, 14.018], [4.339, 5.556, 9.73], [4.266, 7.32, 11.889], [6.648, 8.789, 11.881], [6.507, 10.552, 9.712], [4.155, 5.643, 14.12], [4.313, 7.485, 16.231], [6.659, 9.064, 16.37], [6.523, 10.592, 14.024], [8.645, 12.455, 18.3], [8.632, 1.715, 20.533], [2.15, 3.248, 20.591], [2.131, 4.721, 18.403], [8.635, 12.404, 22.696], [8.632, 1.729, 24.854], [2.16, 3.266, 24.904], [2.171, 4.806, 22.737], [8.644, 6.284, 18.246], [8.634, 7.855, 20.438], [2.15, 9.392, 20.598], [2.131, 10.897, 18.432], [8.635, 6.334, 22.65], [8.636, 7.846, 24.853], [2.163, 9.371, 24.927], [2.161, 10.893, 22.764], [4.314, 12.358, 18.302], [4.333, 1.723, 20.475], [6.496, 3.251, 20.634], [6.508, 4.722, 18.462], [4.323, 12.42, 22.664], [4.32, 1.715, 24.858], [6.47, 3.251, 24.922], [6.468, 4.791, 22.77], [4.317, 6.177, 18.493], [4.322, 7.871, 20.546], [6.486, 9.407, 20.58], [6.508, 10.898, 18.407], [4.324, 6.34, 22.703], [4.316, 7.838, 24.876], [6.47, 9.364, 24.906], [6.476, 10.889, 22.753], [8.632, 12.424, 27.038], [8.627, 1.713, 29.229], [2.16, 3.239, 29.284], [2.153, 4.77, 27.099], [8.643, 12.418, 31.392], [8.671, 1.706, 33.546], [2.158, 3.263, 33.656], [2.175, 4.782, 31.455], [8.634, 6.317, 27.039], [8.631, 7.854, 29.215], [2.164, 9.37, 29.277], [2.164, 10.889, 27.098], [8.653, 6.316, 31.383], [8.657, 7.764, 33.6], [2.16, 9.314, 33.611], [2.162, 10.888, 31.462], [4.323, 12.414, 27.036], [4.325, 1.7, 29.225], [6.47, 3.244, 29.288], [6.48, 4.757, 27.103], [4.317, 12.429, 31.417], [4.295, 1.7, 33.6], [6.488, 3.164, 33.575], [6.468, 4.785, 31.455], [4.32, 6.299, 27.039], [4.323, 7.847, 29.192], [6.471, 9.384, 29.241], [6.472, 10.884, 27.065], [4.311, 6.325, 31.33], [4.304, 7.759, 33.518], [6.481, 9.229, 33.468], [6.478, 10.894, 31.416]]}, "run_times": ["r²SCAN+rVV10 relaxation of a strained layer in VASP, 2 runs (32 atoms): 977 to 2,304 s each on 16 vCPUs (AMD EPYC).", "r²SCAN and HSE06 levels of a strained layer in VASP, 2 runs (32 atoms): 1,336 to 2,302 s each on 16 vCPUs (AMD EPYC).", "r²SCAN levels of a strained layer, without and with spin–orbit coupling, in VASP, 2 runs (32 atoms): 556 to 1,123 s each on 16 vCPUs (AMD EPYC, Intel Xeon).", "r²SCAN relaxation of the superlattice in VASP, 2 runs (128 atoms): 4,364 to 5,338 s each on 60 vCPUs (AMD EPYC)."]}